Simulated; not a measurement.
{"film": "amorphous InGaZnO₄ (cooled at 270 K/ps)", "defect": "an oxygen vacancy", "method": "Plane-wave PAW DFT in VASP 6.6.1, with the potentials In_d, Ga_d_GW, Zn, O and H, at 450 eV, in a periodic amorphous cell of about 72 metal atoms, made self-consistent at the one k-point (¼, ¼, ¼). Each run begins with a rough one in PBEsol, which in a charged cell gives a BRMIX warning, as it starts from neutral atoms. Every run is a single point at a structure that r²SCAN relaxed in our DFT code, in a cell that a learned potential had quenched. A defect's structure is a minimum from a search about one site. It needn't be the lowest there, nor its charge the stable one. The cell has one defect for about 100 O, and a uniform background cancels any charge. Its O are matched to the perfect film's by the least movement, which also names any vacant site, and a distance from the defect is from the nearest of that site and its H. The O K edge is the absorption of X-rays by one O's 1s electron, in the dipole approximation, as the mean of three polarisations. The cell is made self-consistent, without spin, with a whole 1s electron or half of one taken from that O and from the cell, in the meta-GGA r²SCAN or LAK. With that density held, the empty levels are found at four special k-points. A line's energy is its level, plus the cost in total energy of the whole hole in the same functional, plus one constant for each method, which puts crystalline ZnO's highest peak at 537.6 eV, the median of seven published spectra, which span 1.1 eV. Lines are Gaussians, 1 eV wide at half height, and there are no vibrations or excitations of a second electron. Everything is for 528 to 548 eV. The edge is where the cross-section first reaches 0.25 Mb, the mean energy is weighted by it, and a peak is a maximum that stands out by 3% of the highest. An initial-state shift is the depth of r²SCAN's 1s level with no hole, less the mean in the perfect cell. For that, the levels of the half of the atoms that lie furthest from the defect are aligned with the perfect cell's. The O is the hydroxyl's, or at a vacancy the one within 4 Å whose level the vacancy changes most, up or down. It's compared with the O at the same site of the perfect film. A film's spectrum would be the mean over all its O. The initial-state shifts aren't corrected for the charged defect's periodic images or background. In, Ga and Zn count as bonded to O within 2.65, 2.35 and 2.5 Å, and to H within 2.45, 2.2 and 2.25, and H to O within 1.3.", "film's_making": "The film is modelled by 8 cubic, periodic and stoichiometric cells of 168 atoms, with no surface and no hydrogen of their own. A learned potential cooled each from a melt, at 270 K/ps from 1,900 to 700 K, at no pressure. r²SCAN relaxed the cells to zero pressure, though a cube keeps a shear stress of about 1 GPa, and aged them: it put a vacancy (neutral, and +2) or a proton at each O, or a hydride beside each metal atom, relaxed, undid that and relaxed again, and kept any form that was over 0.04 eV lower with no O–O or metal–metal bond. A wider search can still find lower ones. A sputtered or ALD film isn't made so, and its structure may differ.", "known_errors": "At three sites in r²SCAN with a whole hole, a 3×3×3 mesh in place of the four k-points changed the cross-section by 1% on average, and moved the edge and peaks by at most 0.1 eV, though a faint peak can come or go. No larger cell was tried, and no second code has repeated a spectrum.", "lab_check": "Six measured peaks of crystalline β-Ga₂O₃, In₂O₃ and Mg(OH)₂ were compared with our nearest ones. On the scale that we had fixed beforehand, from the highest peaks of ZnO and MgO, r²SCAN's with a whole hole were 1.0 eV off on average, or 30% of the peaks' spacing, which misses our bar of 15%. That matched different peaks of MgO, so after seeing the spectra we set the scale here on ZnO alone. On it the miss is 0.5 eV (15%) with a whole hole in either functional, which is no fresh test. Half a hole does as well on the oxides, but gives no separate first peak in the hydroxide. The heights weren't checked, and we found no measured spectrum of a film like these or of a defect.", "series": "O K edges: oxygen vacancies in amorphous InGaZnO₄ (cooled at 270 K/ps)", "cell": {"name": "cell 6, site 136", "atoms_with_no_defect": "In24 Ga24 Zn24 O96", "side_Å": 12.91, "film's_density_g/cm³": 5.75}, "charge": "+2", "metals_about_the_vacant_site_in_the_perfect_film": "InGa2", "atoms_within_4_Å_of_the_defect_or_described_below,_by_their_numbers_in_this_cell,_xyz_in_Å": "the vacant site: 0.00 0.00 0.00; Ga 40: -0.06 0.76 1.35; O 86: 1.08 1.29 -0.07; O 84: -1.67 -0.19 1.07; Ga 44: 0.63 0.74 -1.85; In 10: -1.70 -1.49 -0.64; O 116: -0.60 -0.64 -2.22; O 75: -0.18 -2.56 0.34; O 120: 0.43 -0.36 2.68; O 125: -0.55 2.13 -2.18; O 137: -0.35 2.31 2.24; In 5: 1.02 -2.32 2.19; O 117: 2.00 0.05 -2.74; O 114: -3.28 -0.05 -1.03; Zn 70: -1.88 -1.73 2.55; Ga 37: 2.64 2.45 -0.41; In 22: -2.52 1.48 -2.23; O 87: 2.94 -1.79 1.32; Zn 61: -3.54 0.56 0.95; Zn 67: 1.20 -3.69 -0.50", "about_this_form": ["The perfect film here is a lower form of the cell, to which the search for this defect led.", "The film doesn't go back once this defect is undone, so its changes include a lasting rearrangement."], "O": "atom 86", "is": "the most changed O within 4 Å", "neighbours_(and_how_many_O_each_metal_has)": "Ga at 1.89 Å (4 O), Ga at 1.91 Å (4 O), Ga at 1.98 Å (4 O)", "from_the_defect_Å": 1.68, "in_the_perfect_film": "Ga at 1.80 Å (4 O), Ga at 1.94 Å (4 O), In at 2.11 Å (5 O)", "moved_from_there_Å": 1.12, "initial-state_shift_in_r²SCAN_eV": 1.04, "of_which_the_change_from_the_perfect_film_eV": 0.9, "absorption_in_the_perfect_film": {"cross-section_in_Mb_at_every_0.5_eV_from_528_eV": {"r²SCAN, whole hole": "0.00 0.00 0.00 0.00 0.00 0.00 0.02 0.07 0.16 0.33 0.52 0.66 0.78 0.91 1.05 1.04 0.99 0.94 0.84 0.75 0.70 0.71 0.74 0.75 0.66 0.51 0.43 0.38 0.35 0.33 0.33 0.35 0.38 0.42 0.43 0.42 0.41 0.39 0.36 0.34 0.37", "r²SCAN, half a hole": "0.00 0.00 0.00 0.00 0.00 0.01 0.04 0.09 0.19 0.31 0.41 0.52 0.60 0.73 0.96 1.08 1.10 1.09 1.05 0.93 0.85 0.87 0.99 1.03 0.88 0.70 0.59 0.52 0.45 0.43 0.43 0.43 0.45 0.48 0.50 0.51 0.48 0.43 0.40 0.41 0.46", "LAK, whole hole": "0.00 0.00 0.00 0.00 0.00 0.00 0.02 0.08 0.17 0.35 0.52 0.66 0.80 0.93 1.02 1.00 0.99 0.92 0.80 0.68 0.64 0.66 0.69 0.70 0.63 0.49 0.41 0.37 0.35 0.34 0.35 0.36 0.38 0.41 0.41 0.40 0.39 0.38 0.35 0.34 0.36"}, "peaks_in_eV_(and_Mb)": {"r²SCAN, whole hole": "535.2 (1.06), 539.3 (0.76), 544.9 (0.43)", "r²SCAN, half a hole": "535.8 (1.10), 539.3 (1.04), 545.3 (0.51)", "LAK, whole hole": "535.1 (1.02), 539.3 (0.70), 544.8 (0.41)"}, "edge_eV": {"r²SCAN, whole hole": 532.3, "r²SCAN, half a hole": 532.24, "LAK, whole hole": 532.24}, "mean_energy_eV": {"r²SCAN, whole hole": 538.78, "r²SCAN, half a hole": 539.17, "LAK, whole hole": 538.74}}, "absorption_with_the_defect": {"cross-section_in_Mb_at_every_0.5_eV_from_528_eV": {"r²SCAN, whole hole": "0.00 0.00 0.00 0.00 0.00 0.00 0.00 0.02 0.09 0.31 0.63 0.74 0.82 1.05 1.28 1.19 1.12 1.06 0.89 0.74 0.68 0.63 0.58 0.52 0.47 0.42 0.38 0.36 0.42 0.48 0.45 0.39 0.37 0.35 0.32 0.27 0.23 0.24 0.28 0.31 0.33", "r²SCAN, half a hole": "0.00 0.00 0.00 0.00 0.00 0.00 0.01 0.06 0.16 0.33 0.46 0.53 0.63 0.85 1.05 1.21 1.39 1.32 1.15 1.09 1.04 0.93 0.80 0.72 0.63 0.53 0.46 0.50 0.57 0.57 0.53 0.50 0.47 0.42 0.36 0.30 0.28 0.32 0.34 0.34 0.35", "LAK, whole hole": "0.00 0.00 0.00 0.00 0.00 0.00 0.00 0.03 0.11 0.37 0.67 0.73 0.81 1.03 1.25 1.19 1.14 1.03 0.82 0.67 0.62 0.59 0.56 0.51 0.45 0.40 0.37 0.36 0.41 0.46 0.43 0.39 0.38 0.36 0.32 0.26 0.23 0.23 0.28 0.30 0.32"}, "peaks_in_eV_(and_Mb)": {"r²SCAN, whole hole": "535.1 (1.29), 542.6 (0.48)", "r²SCAN, half a hole": "536.1 (1.40), 542.3 (0.58)", "LAK, whole hole": "535.1 (1.25), 542.6 (0.46)"}, "edge_eV": {"r²SCAN, whole hole": 532.4, "r²SCAN, half a hole": 532.27, "LAK, whole hole": 532.32}, "mean_energy_eV": {"r²SCAN, whole hole": 538.35, "r²SCAN, half a hole": 538.74, "LAK, whole hole": 538.3}}, "change_from_the_perfect_film_eV": {"edge": {"r²SCAN, whole hole": 0.1, "r²SCAN, half a hole": 0.03, "LAK, whole hole": 0.07}, "mean energy": {"r²SCAN, whole hole": -0.43, "r²SCAN, half a hole": -0.43, "LAK, whole hole": -0.43}}, "run_times": ["r²SCAN ground state, with core levels and field gradients, in VASP, 2 runs (167 to 168 atoms): 708 to 823 s each on 16 vCPUs (AMD EPYC).", "r²SCAN single point with a core hole, and its absorption at that density, in VASP, 2 runs (167 to 168 atoms): 1,934 to 3,276 s each on 16 vCPUs (AMD EPYC).", "r²SCAN single point with half a core hole, and its absorption at that density, in VASP, 2 runs (167 to 168 atoms): 2,293 to 2,462 s each on 16 vCPUs (AMD EPYC, Intel Xeon).", "LAK single point with a core hole, and its absorption at that density, in VASP, 2 runs (167 to 168 atoms): 1,958 to 2,025 s each on 16 vCPUs (Intel Xeon).", "LAK ground state, with core levels and field gradients, in VASP, 2 runs (167 to 168 atoms): 802 to 806 s each on 16 vCPUs (AMD EPYC)."]}